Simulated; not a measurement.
{"what": "Modifying a surface, as before an etch: added N, on bare Cu(110)", "coverage": "2 N atoms in the cell, which is 2.8 per nm², or 1/4 for each (1×1) cell of the unreconstructed face", "series": "The coverage changes, through 1, 2, 4, 6, 8 and 12 in the cell.", "method": "Plane-wave PAW DFT in our DFT code, with a smooth cutoff centred on 570 eV, a Γ-centred 3×5 mesh, a dipole correction, and Gaussian smearing of 0.2 eV, extrapolated to zero. Slabs and gases were relaxed in r²SCAN+rVV10. RPBE and rev-vdW-DF2 are single points on the r²SCAN+rVV10 structures and lattice, and of those only rev-vdW-DF2 has dispersion. The cell keeps the untreated lattice, so a modified layer can be strained. Energies have no zero-point, thermal or spin–orbit terms, and none is a barrier. Each slab's energy had a search for lower electronic states, spin-polarised ones included. Each gas is the lowest of a few shapes, in each functional's own lowest spin, which needn't be the measured ground state.", "starting_surface": "Cu₆₄, over 71.7 Å². The slab was cut from the bulk crystal, with 8 atomic layers. The lowest 3 are held at the bulk's places.", "search": "Basin hopping with short anneals, on the learned potentials PET-MAD-XS and PET-MAD-S (1.6), which have no spin, tried 5,070 structures, with the added atoms on the surface, in its bonds and beneath it. The lowest structures with other added elements were also tried here, first on a learned potential. The surface's own atoms could move, but none was added or lost. A structure didn't count if a molecule had come off, if two like added atoms had bonded, if one lay among the held atoms, or if it stood over 6 Å above the starting top. DFT calculated 16 of them and relaxed 2, with PET-MAD-S choosing the optimiser's steps. DFT ranked them without spin, apart from the few that had a search for lower states, and then tried 5 of the others again with spin. The lowest in this cell needn't be the real surface's form, nor one that it can reach.", "known_errors": "This kind's check against measurements passed for structures, and missed for energies and levels. In r²SCAN+rVV10, 25 bond lengths of adatoms on metals, Si and Ge were off by a mean 1.3% (0.03 Å), and the commonest site was right in all 30 layers, though for I on Ni(100) the lowest structure was a rebuilt one, and not the measured overlayer. It overbound H, O, Cl and I on metals by a mean 12% of the bond to the free atom (0.41 eV in 14 cases, against a mark of 8%), and by 28% in the four with a halogen. On those 14, rev-vdW-DF2 erred by 12% and RPBE by 5%. They take the lowest calculated coverage, which can be below the measured one. In r²SCAN+rVV10, eight changes of a work function, ionisation energy or electron affinity were off by a mean 38% (0.51 eV, against a mark of 25%), and 11 of 12 measured signs were right. The largest error was 87% (2.6 eV), for O on diamond, where the search found a rebuilt layer that the real surface needn't have. Against nine measured enthalpies of reactions among main-group gases, the bare electronic energies were off by a mean 2% (0.16 eV) in r²SCAN+rVV10, 8% in RPBE, 5% in rev-vdW-DF2 and 2% in HSE06. Against four of tungsten's fluorides, which also lack spin–orbit coupling, r²SCAN+rVV10 overbound by a mean 7% (0.9 eV). Removal energies haven't been checked against measurements, and aren't etch rates. They can jump by several eV between coverages, with how well the hole heals. Of about 1,600 whose remaining atoms another calculation also reached, a fifth were over 10% lower with the rest in its lowest known form. RPBE's removal energies can be far below the others'. In one test each on Si, TiN and HfO₂, relaxing the slabs in RPBE at its own volume raised them by 1, 5 and 19% (up to 0.65 eV), which closed under a fifth of that difference. A second search, twice as hard and from another seed, ended over 0.05 eV a cell above or below the first in 3 of 78 plain overlayers, and in 33 of 76 rebuilt layers. Those 33 differed by a median 3% of the mean reaction energy (0.04 eV), and four by over 10%. On the same structures and one k-point, VASP differed from our DFT code by a mean 0.7% in both 173 reaction energies (0.01 eV) and 100 removal energies (0.03 eV).", "lowest_structure_in_r²SCAN+rVV10": "The added atoms lie on the surface, and break none of its back bonds.", "reaction_energies_eV (negative is downhill)": [{"reaction": "1/2 N₂(g) → N(surface)", "mean_from_the_starting_surface": {"r²SCAN+rVV10": 0.6, "RPBE": 1.32, "rev-vdW-DF2": 0.81}, "methods_on_its_sign": "they agree", "mean_from_1_to_2_in_the_cell": {"r²SCAN+rVV10": 0.44, "RPBE": 1.33, "rev-vdW-DF2": 0.7}}, {"reaction": "N(g) → N(surface)", "mean_from_the_starting_surface": {"r²SCAN+rVV10": -4.19, "RPBE": -3.74, "rev-vdW-DF2": -4.34}, "methods_on_its_sign": "they agree"}, {"reaction": "NH₃(g) → N(surface) + 3/2 H₂(g)", "mean_from_the_starting_surface": {"r²SCAN+rVV10": 1.6, "RPBE": 2.13, "rev-vdW-DF2": 1.65}, "methods_on_its_sign": "they agree"}], "taking_off_an_atom": {"about": "The energy to take one atom of the surface into the gas, alone or with ligands from within 5 Å. PET-MAD-S ranked up to 12 unlike atoms that have enough within that reach, mostly with only their own and the nearest others, and DFT relaxed what the easiest of those left behind. That had no further search, so each value is an upper bound on its reaction's energy in this cell. A lone atom was taken from a modified site. Bonds and moves are net changes, since a like atom can drop into the hole. Only these products were tried.", "from_this_surface": [{"leaves_as": "Cu(g)", "its_unpaired_electrons_in_r²SCAN+rVV10": 1, "energy_eV": {"r²SCAN+rVV10": 4.79, "RPBE": 3.33, "rev-vdW-DF2": 4.1}, "methods_on_the_sign": "they agree", "bonds_cut": {"Cu–Cu": 11, "Cu–N": 1}, "net_bonds_gained_by_the_rest": {"Cu–Cu": -1, "Cu–N": 2}, "atoms_tried": 2, "largest_move_of_the_rest_Å": 0.8}], "from_the_starting_surface": [{"leaves_as": "Cu(g)", "its_unpaired_electrons_in_r²SCAN+rVV10": 1, "energy_eV": {"r²SCAN+rVV10": 4.51, "RPBE": 3.31, "rev-vdW-DF2": 3.91}, "methods_on_the_sign": "they agree", "bonds_cut": {"Cu–Cu": 7}, "atoms_tried": 3, "largest_move_of_the_rest_Å": 0.06}]}, "the_modified_layer": {"about": "All in r²SCAN+rVV10, as means over each group. For the surface's own atoms, two numbers are the values before and after the modification. Bonds are judged by distance. A back bond joins two of the starting surface's atoms, other than H and terminal groups, and counts as broken once it's 25% longer or another atom has gone into it. ICOHP (more negative for a stronger covalent bond, and not a bond energy) and the bond order ICOBI come from our DFT code's own, still provisional projection, and compare only between bonds of the same elements. Bader's charges are left out where their basins are in doubt. Löwdin's depend on the projection, and show only trends.", "added_atoms": [{"atoms": "2 N, bonded to 4 Cu", "height_over_those_Å": 0.71, "Bader_charge_e": -1.14, "Löwdin_charge_e": -1.22, "N–Cu": {"length_Å": 1.857, "range_Å": [1.78, 1.93], "ICOHP_eV": -3.25, "ICOBI": 0.4}}], "lowest_and_highest_added_atom_over_the_starting_top_Å": [0.32, 0.32], "mean_distance_to_the_nearest_like_added_atom_Å": {"N": 3.56}, "the_surface's_atoms": [{"atoms": "4 Cu, bonded to 1 N of the added atoms", "rise_Å": 0.02, "Bader_charge_e": [-0.01, 0.2], "change_of_Löwdin_charge_e": 0.2, "back_bonds_an_atom": {"before": 11.0, "kept": 11.0}, "kept_back_bonds": {"to": "Cu", "length_Å": [2.509, 2.551], "ICOHP_eV": [-0.84, -0.7], "ICOBI": [0.113, 0.094]}}, {"atoms": "2 Cu, bonded to 2 N of the added atoms", "rise_Å": 0.33, "Bader_charge_e": [0.0, 0.59], "change_of_Löwdin_charge_e": 0.58, "back_bonds_an_atom": {"before": 7.0, "kept": 7.0}, "kept_back_bonds": {"to": "Cu", "length_Å": [2.474, 2.647], "ICOHP_eV": [-0.93, -0.4], "ICOBI": [0.142, 0.059]}}], "broken_back_bonds_in_the_cell": 0}, "levels_eV": {"work_function_before_and_after": {"r²SCAN+rVV10": [4.54, 4.63], "RPBE": [4.3, 4.37], "rev-vdW-DF2": [4.73, 4.82]}, "its_change": {"r²SCAN+rVV10": 0.08, "RPBE": 0.07, "rev-vdW-DF2": 0.09}}, "other_structures": {"others_that_r²SCAN+rVV10_relaxed_to_within_0.01_to_0.2_eV_a_cell": 0, "some_with_other_sites_or_bonds (which needn't be the next lowest)": [{"r²SCAN+rVV10_energy_above_this_one_eV_a_cell": 0.25, "added_atoms": "2 N bonded to 5 Cu. Broken bonds of the surface's own: 2."}]}, "structure": {"about": "Relaxed in r²SCAN+rVV10, in Cartesian Å, and without its 32 deepest atoms.", "cell": [[10.07, 0.0, 0.0], [0.0, 7.121, 0.0], [0.0, 0.0, 28.0]], "added": ["N 10.07 5.34 11.05", "N 10.07 1.78 11.05"], "others": ["Cu 10.07 7.12 11.06", "Cu 10.07 3.56 11.06", "Cu 2.59 7.12 10.73", "Cu 2.59 3.56 10.73", "Cu 7.48 7.12 10.73", "Cu 7.48 3.56 10.73", "Cu 5.03 7.12 10.71", "Cu 5.03 3.56 10.71", "Cu 1.29 1.78 9.61", "Cu 1.29 5.34 9.61", "Cu 8.77 5.34 9.61", "Cu 8.77 1.78 9.61", "Cu 3.79 1.78 9.55", "Cu 3.79 5.34 9.55", "Cu 6.28 5.34 9.55", "Cu 6.28 1.78 9.55", "Cu 10.07 3.56 8.30", "Cu 10.07 0.00 8.30", "Cu 2.53 3.56 8.26", "Cu 2.53 7.12 8.26", "Cu 7.54 7.12 8.26", "Cu 7.54 3.56 8.26", "Cu 5.03 3.56 8.25", "Cu 5.03 7.12 8.25", "Cu 1.26 1.78 7.06", "Cu 1.26 5.34 7.06", "Cu 8.81 5.34 7.06", "Cu 8.81 1.78 7.06", "Cu 3.78 1.78 7.02", "Cu 3.78 5.34 7.02", "Cu 6.29 1.78 7.02", "Cu 6.29 5.34 7.02"]}, "run_times": ["r²SCAN+rVV10 relaxation of the starting surface in our DFT code, with other functionals' single points (64 atoms): 1,625 s on 16 vCPUs (AMD EPYC).", "r²SCAN+rVV10 relaxations of a gas in our DFT code, with other functionals' single points, 5 runs (1 to 4 atoms): 29 to 352 s each on 8 vCPUs (AMD EPYC, Intel Xeon).", "relaxations with the treatment undone, on the learned potential PET-MAD-S (1.6): 36 s on 32 vCPUs (AMD EPYC 9755).", "r²SCAN+rVV10 relaxations of the surfaces that products leave behind, in our DFT code, with other functionals' single points, 2 runs (63 to 65 atoms): 877 to 1,723 s each on 32 vCPUs (AMD EPYC, AMD EPYC 9755).", "basin hopping on the learned potentials PET-MAD-XS and PET-MAD-S (1.6), 2 runs (66 atoms): 550 to 551 s each on 16 vCPUs (AMD EPYC, Intel Xeon).", "r²SCAN+rVV10 relaxations of a coverage's candidates in our DFT code, with other functionals' single points, 2 runs (66 atoms): 1,567 to 4,418 s each on 32 vCPUs (Intel Xeon, Intel Xeon 6975P-C).", "relaxations with a learned potential, and not DFT (66 atoms): 1 s on one shared H100."]}